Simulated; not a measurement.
{"formula": "AlF3", "space_group": "Pm-3m", "property": "electric field gradients and quadrupole couplings", "method": {"name": "r²SCAN", "program": "dft", "known_error": "In our tests on 74 crystals, 83 quadrupole couplings of various elements lay typically 10% from the measured ones, and within 25% four times in five, though small ones can be far off."}, "notes": ["The gradients are for atoms at rest. Vzz is the tensor's principal value of largest size.", "The remaining notes are on the crystal's structure and ground state.", "A real form can lie above another if it is made at high pressure or temperature. DFT can also misrank two forms, as r²SCAN puts rutile above anatase, and hcp Co above bcc.", "The gap of a halide in r²SCAN is typically 25 to 35% too narrow, by our tests."], "values": {"sites": {"Al": {"Vzz_1e21_V_per_m2": 0.0}, "F": {"Vzz_1e21_V_per_m2": 12.8, "asymmetry": 0.0, "Vzz_axis": "along ⟨100⟩ (towards a neighbouring Al)"}}}, "structure": {"cell": {"a": 3.596}, "sites": [["Al", "1a", 0, 0, 0], ["F", "3d", 0.5, 0, 0]], "relaxed_in": "r²SCAN", "starting_structure": "a calculated one from the Materials Project"}, "ground_state": {"method": "r²SCAN", "program": "dft", "energy_above_hull_meV_per_atom": 10, "magnetic_order": "none"}, "notes_on_the_results": {"notes": ["Among the atoms of F, Vzz lies along 3 different directions.", "By Löwdin's projections, F's p orbital along the axis of Vzz holds 1.80 electrons, and the two across it 1.95 each on average. These counts move charge from anions to cations, so they compare only between sites with like neighbours, and to about 0.03 electron. In our tests an imbalance of under 0.2 electron followed the gradient poorly.", "The remaining notes are on the crystal's structure and ground state.", "The crystal lies 10 meV per atom above another structure of this formula, a measured one (COD 1000467) in space group R-3c."]}, "run_times": {"this_property": ["r²SCAN single point with electric field gradients (4 atoms, 864 k-points): 1 s on 4 vCPUs (AMD EPYC).", "r²SCAN single point (4 atoms, 864 k-points): 1 s on 4 vCPUs (AMD EPYC).", "Together these used 8 vCPU-seconds."]}}